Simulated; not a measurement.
{"material": "Hf0.5Zr0.5O2 with Ge on 6.25% of the cation sites and uncompensated vacancies on 1.56% of the O sites, stress-free", "series": ["Hf0.5Zr0.5O2 with 2 Ge on cation sites and n uncompensated anion vacancies, in a cell of 32 formula units, stress-free: the number n changes", "Hf0.5Zr0.5O2 with 2 X on cation sites and 1 uncompensated anion vacancy, in a cell of 32 formula units, stress-free: the element X changes", "Hf0.5Zr0.5O2 with n Ge on cation sites and 1 uncompensated anion vacancy, in a cell of 32 formula units, stress-free: the number n changes", "Fluorite oxides with 2 Ge on cation sites and 1 uncompensated anion vacancy, in a cell of 32 formula units, stress-free: the host changes"], "method": "Plane-wave PAW DFT in our DFT code, with static nuclei, in a neutral periodic cell of 32 formula units, Hf15Zr15Ge2O63. Structures were searched with the learned potential PET-MAD, which also proposed the steps, and relaxed on r²SCAN+rVV10's forces at the k-point (¼, ¼, ¼). Values in r²SCAN, PBEsol and LDA are each relaxed again in that functional, on its own lattice, and HSE06's are single points on the r²SCAN+rVV10 structures. Energies, gaps and charges are taken on four k-points that include Γ, after a search for lower electronic states, which also tries spin in the main method, and in the others if the gap is narrow. A gap is between the last filled and the first empty level there, a defect's included. The smooth cutoff is centred at 570 eV, or 510 eV in HSE06. The cell's edges are free and its angles held, but for the monoclinic phase's own. The polar phase's long axis is a, its polar and spacer layers alternate along b, and its polar axis is c. Space groups are those of the pure oxides. Each phase was tested for a plateau by relaxing its atoms further, towards 0.001 eV/Å, and then its cell if they moved, and any fall of over 0.5 meV per formula unit was kept. The cations are in one fixed quasi-random arrangement. VASP 6.6.1 repeated the r²SCAN+rVV10 points at (¼, ¼, ¼) and 600 eV. Coordinations are Hoppe's effective ones, with their weighted bond lengths. Uncompensated vacancies were put in one at a time, and r²SCAN+rVV10 tried each on every distinct site of each stress-free phase. The search for the tetragonal phase leans against forms in which Hf and Zr lose their eighth bond, and of two searches for a sevenfold phase, one that keeps it whole is preferred to one that half collapses. Two cells' levels are lined up by the mean electrostatic potential at their O atoms. There is no vibrational, surface or interface energy.", "known_errors": ["The checks against measurements give mean differences, for r²SCAN+rVV10 unless another method is named. Our marks were set beforehand. A value's is in brackets, and changes between compositions or stresses have to be within 50% of their size, with 80% going the right way.", "The polar phase's lattice constants, against measured ones of HfO2 with Ce, Y or Zr and of ZrO2: 0.6% off on 16 values (mark 1%). This met our marks.", "The HSE06 gap, against a film of Hf0.5Zr0.5O2: 6% too high on 1 value (mark 10%). This met our marks.", "The tetragonal phase's energy over the monoclinic's at 0 K, against the heats of that change in hot HfO2 and ZrO2: 28% too high on 2 values (mark 30%); the change is 98% off. This missed our marks.", "Whether the dopants with which one lab found a high remanent polarisation (Y, La, Sr, Ba, Nd, Sm and Er) favour polar over monoclinic HfO2, at 6.25%, more than those with a low one (Al, Ga, In, Mg, Co and Ni): 42 of 42 pairs go the right way. This met our marks. The order within either group wasn't tested.", "Which way HfO2's phases move with more Y, Sr, Ba, Mg or Ce, against experiment: 5 of 6 go the right way. This met our marks. The wrong one is Mg's.", "Other dopants weren't checked, nor the effects of vacancies or strain.", "VASP's r²SCAN+rVV10 differs by 6% on 23 energies (of 36 meV per formula unit on average).", "In undoped crystals, on 33 energies (of 47 meV per formula unit on average), the differences from the RPA are 6% for r²SCAN+rVV10, 33% for r²SCAN, 13% for PBEsol, 35% for LDA and 50% for HSE06.", "A doped cell's stress-free phases are searched twice, the second time harder. So a lower form may remain.", "Another quasi-random arrangement of the dopants changed 84 energies between phases by 24% on average, and 28 meV per formula unit at most."], "doubts": ["Some of these results are doubtful; see the notes after them."], "energy_over_the_polar_phase_meV_per_formula_unit": {"monoclinic (P2₁/c)": {"r²SCAN+rVV10": -31.7, "r²SCAN": -47.3, "PBEsol": -49.3, "LDA": -38.1, "HSE06": -58.7, "r²SCAN+rVV10 in VASP": -32.4, "methods_agree_on_the_sign": "yes"}, "antipolar orthorhombic (Pbca)": {"r²SCAN+rVV10": -9.2, "r²SCAN": -4.1, "PBEsol": -8.2, "LDA": -11.8, "HSE06": -0.7, "r²SCAN+rVV10 in VASP": -10.3, "methods_agree_on_the_sign": "too close to tell"}, "tetragonal (P4₂/nmc)": {"r²SCAN+rVV10": 1.8, "r²SCAN": 4.3, "PBEsol": 5.4, "LDA": -4.7, "HSE06": 2.6, "r²SCAN+rVV10 in VASP": 4.0, "methods_agree_on_the_sign": "no"}}, "lowest_of_these": {"r²SCAN+rVV10": "monoclinic", "r²SCAN": "monoclinic", "PBEsol": "monoclinic", "LDA": "monoclinic", "HSE06": "monoclinic", "r²SCAN+rVV10 in VASP": "monoclinic"}, "changes": {"from": "Hf0.5Zr0.5O2 with Ge on 6.25% of the cation sites, stress-free", "the monoclinic (P2₁/c) phase's energy over the polar phase's, in meV per formula unit": {"r²SCAN+rVV10": 1.9, "r²SCAN": 1.0, "PBEsol": 1.2, "LDA": 2.1, "HSE06": 1.4, "methods_agree_on_the_sign": "too close to tell"}, "the antipolar orthorhombic (Pbca) phase's energy over the polar phase's, in meV per formula unit": {"r²SCAN+rVV10": -17.4, "r²SCAN": -20.7, "PBEsol": -16.3, "LDA": -14.1, "HSE06": -21.8, "methods_agree_on_the_sign": "yes"}, "the tetragonal (P4₂/nmc) phase's energy over the polar phase's, in meV per formula unit": {"r²SCAN+rVV10": -0.8, "r²SCAN": -1.2, "PBEsol": 0.1, "LDA": 1.7, "HSE06": -0.1, "methods_agree_on_the_sign": "too close to tell"}, "the polar phase's gap, in eV": {"r²SCAN+rVV10": -1.39, "r²SCAN": -1.38, "PBEsol": -1.22, "LDA": -1.27, "HSE06": -1.78, "methods_agree_on_the_sign": "yes"}, "the polar phase's last filled and first empty levels, in eV": {"HSE06": [1.45, -0.32]}}, "phases": {"polar orthorhombic (Pca2₁)": {"search": "The last vacancy had 64 distinct sites, and r²SCAN+rVV10 refined 6.", "r²SCAN+rVV10": {"a_b_c_A": [5.267, 5.024, 5.067], "volume_per_cation_site_A3": 33.52, "by_element": {"Ge": {"coordination": 4.1, "bond_A": 1.952, "bader_charge_e": 1.92}, "Hf": {"coordination": 6.6, "bond_A": 2.125, "bader_charge_e": 2.73}, "Zr": {"coordination": 6.5, "bond_A": 2.137, "bader_charge_e": 2.69}, "O": {"coordination": 3.3, "bond_A": 2.118, "bader_charge_e": -1.35}}, "mean_anion_shifts_from_fluorite_A": {"tetragonal_along_a": 0.363, "polar_along_c": 0.247, "antipolar_along_c": 0.274}, "rms_shift_from_the_pure_phase_A": 0.14}, "r²SCAN": {"a_b_c_A": [5.285, 5.036, 5.083]}, "PBEsol": {"a_b_c_A": [5.257, 5.02, 5.061]}, "LDA": {"a_b_c_A": [5.209, 4.982, 5.018]}, "gap_eV": {"r²SCAN+rVV10": 3.01, "r²SCAN": 3.05, "PBEsol": 2.51, "LDA": 2.46, "HSE06": 3.77}, "lowest_sites_found": [{"what": "anion vacancy", "bonded_sites": ["Ge", "Hf", "Zr"], "nearest_dopant_A": 2.0}]}, "monoclinic (P2₁/c)": {"search": "The last vacancy had 64 distinct sites, and r²SCAN+rVV10 refined 6.", "r²SCAN+rVV10": {"a_b_c_A": [5.296, 5.101, 5.186], "angles_deg": [90.0, 90.0, 98.9], "volume_per_cation_site_A3": 34.6, "by_element": {"Ge": {"coordination": 4.3, "bond_A": 1.948, "bader_charge_e": 1.95}, "Hf": {"coordination": 6.6, "bond_A": 2.124, "bader_charge_e": 2.72}, "Zr": {"coordination": 6.5, "bond_A": 2.129, "bader_charge_e": 2.68}, "O": {"coordination": 3.3, "bond_A": 2.117, "bader_charge_e": -1.35}}}, "r²SCAN": {"a_b_c_A": [5.327, 5.123, 5.186], "angles_deg": [90.0, 90.0, 99.0]}, "PBEsol": {"a_b_c_A": [5.294, 5.102, 5.179], "angles_deg": [90.0, 90.0, 99.2]}, "LDA": {"a_b_c_A": [5.239, 5.056, 5.145], "angles_deg": [90.0, 90.0, 99.2]}, "gap_eV": {"r²SCAN+rVV10": 2.9, "r²SCAN": 2.93, "PBEsol": 2.45, "LDA": 2.39, "HSE06": 3.65}, "last_filled_and_first_empty_levels'_shifts_from_the_polar_phase_eV": {"HSE06": [0.16, 0.04]}, "lowest_sites_found": [{"what": "anion vacancy", "bonded_sites": ["Ge", "Hf", "Zr"], "nearest_dopant_A": 2.1}]}, "antipolar orthorhombic (Pbca)": {"search": "The last vacancy had 64 distinct sites, and r²SCAN+rVV10 refined 6.", "r²SCAN+rVV10": {"a_b_c_A": [5.229, 5.008, 5.068], "volume_per_cation_site_A3": 33.18, "by_element": {"Ge": {"coordination": 4.5, "bond_A": 1.974, "bader_charge_e": 1.93}, "Hf": {"coordination": 6.7, "bond_A": 2.129, "bader_charge_e": 2.73}, "Zr": {"coordination": 6.7, "bond_A": 2.143, "bader_charge_e": 2.69}, "O": {"coordination": 3.3, "bond_A": 2.123, "bader_charge_e": -1.35}}}, "r²SCAN": {"a_b_c_A": [5.24, 5.023, 5.082]}, "PBEsol": {"a_b_c_A": [5.223, 5.004, 5.062]}, "LDA": {"a_b_c_A": [5.182, 4.964, 5.02]}, "gap_eV": {"r²SCAN+rVV10": 3.15, "r²SCAN": 3.16, "PBEsol": 2.68, "LDA": 2.68, "HSE06": 3.95}, "last_filled_and_first_empty_levels'_shifts_from_the_polar_phase_eV": {"HSE06": [0.04, 0.22]}, "lowest_sites_found": [{"what": "anion vacancy", "bonded_sites": ["Ge", "Hf", "Zr"], "nearest_dopant_A": 2.0}]}, "tetragonal (P4₂/nmc)": {"search": "The last vacancy had 64 distinct sites, and r²SCAN+rVV10 refined 6.", "r²SCAN+rVV10": {"a_b_c_A": [5.194, 5.063, 5.066], "volume_per_cation_site_A3": 33.3, "by_element": {"Ge": {"coordination": 3.5, "bond_A": 1.862, "bader_charge_e": 1.92}, "Hf": {"coordination": 6.4, "bond_A": 2.124, "bader_charge_e": 2.73}, "Zr": {"coordination": 6.5, "bond_A": 2.141, "bader_charge_e": 2.69}, "O": {"coordination": 3.1, "bond_A": 2.111, "bader_charge_e": -1.35}}, "rms_shift_from_the_pure_phase_A": 0.23, "share_of_Hf_and_Zr_with_eight_bonds_of_those_that_vacancies_allow": 0.69}, "r²SCAN": {"a_b_c_A": [5.219, 5.075, 5.08]}, "PBEsol": {"a_b_c_A": [5.178, 5.057, 5.058]}, "LDA": {"a_b_c_A": [5.111, 5.015, 5.017]}, "gap_eV": {"r²SCAN+rVV10": 3.18, "r²SCAN": 3.18, "PBEsol": 2.85, "LDA": 2.79, "HSE06": 3.98}, "last_filled_and_first_empty_levels'_shifts_from_the_polar_phase_eV": {"HSE06": [0.23, 0.45]}, "lowest_sites_found": [{"what": "anion vacancy", "bonded_sites": ["Ge", "Hf", "Zr", "Zr"], "nearest_dopant_A": 2.1}]}, "non-polar orthorhombic (Pbcn)": {"not_found": "The Pbcn phase wasn't found with fewer vacancies, so there was no cell to put these in."}}, "r²SCAN+rVV10_structure_of_the_polar_phase": {"cell_A": [[10.534, 0.0, 0.0], [0.0, 10.047, 0.0], [0.0, 0.0, 10.134]], "fractional_positions": {"Ge": "0.0236 0.9928 0.0103; 0.2410 0.4904 0.2836", "Hf": "0.0159 0.0102 0.4976; 0.9773 0.2417 0.7530; 0.0130 0.5084 0.4986; 0.9875 0.7394 0.2449; 0.2668 0.2371 0.5076; 0.2651 0.7399 0.4926; 0.5011 0.2427 0.2608; 0.4816 0.2461 0.7518; 0.5127 0.5143 0.9954; 0.5166 0.5109 0.4968; 0.4860 0.7423 0.2472; 0.7287 0.0102 0.7493; 0.7630 0.2445 0.9951; 0.7699 0.2414 0.4974; 0.7639 0.7482 0.9995", "Zr": "0.9879 0.2433 0.2426; 0.0164 0.5139 0.0010; 0.9830 0.7457 0.7470; 0.2376 0.0149 0.2521; 0.2288 0.0018 0.7541; 0.2557 0.2414 0.9899; 0.2290 0.5112 0.7421; 0.2649 0.7389 0.0014; 0.5092 0.0109 0.0038; 0.5160 0.0073 0.5007; 0.4805 0.7417 0.7459; 0.7407 0.0065 0.2456; 0.7353 0.5083 0.2461; 0.7342 0.5107 0.7493; 0.7671 0.7431 0.4970", "O": "0.1490 0.1607 0.1377; 0.1182 0.1495 0.3831; 0.1345 0.1462 0.6357; 0.0909 0.1302 0.8912; 0.0569 0.4124 0.1749; 0.1850 0.4111 0.4469; 0.0609 0.4118 0.6787; 0.1771 0.4079 0.9225; 0.1204 0.6664 0.1136; 0.1226 0.6334 0.3642; 0.1298 0.6489 0.6162; 0.1155 0.6456 0.8670; 0.0641 0.9226 0.1761; 0.1818 0.9087 0.4234; 0.0639 0.9116 0.6748; 0.1748 0.9127 0.9379; 0.3894 0.1413 0.1278; 0.3708 0.1084 0.3763; 0.3852 0.1071 0.6272; 0.3532 0.1112 0.8750; 0.4287 0.3428 0.4265; 0.3148 0.3395 0.6828; 0.4252 0.3461 0.9328; 0.3962 0.6271 0.1122; 0.3690 0.6068 0.3709; 0.3808 0.6061 0.6184; 0.3636 0.6059 0.8691; 0.3240 0.8568 0.1719; 0.4321 0.8407 0.4274; 0.3107 0.8402 0.6724; 0.4245 0.8522 0.9159; 0.6419 0.1441 0.1268; 0.6222 0.1434 0.3770; 0.6343 0.1482 0.6261; 0.6011 0.1450 0.8787; 0.5554 0.4129 0.1768; 0.6777 0.4056 0.4236; 0.5632 0.4124 0.6781; 0.6781 0.4120 0.9266; 0.6378 0.6459 0.1228; 0.6173 0.6447 0.3718; 0.6333 0.6437 0.6213; 0.6129 0.6502 0.8735; 0.5678 0.9124 0.1787; 0.6848 0.9106 0.4263; 0.5641 0.9095 0.6759; 0.6777 0.9140 0.9295; 0.9017 0.1025 0.0999; 0.8696 0.1055 0.3666; 0.8850 0.1079 0.6172; 0.8421 0.1281 0.8563; 0.8117 0.3339 0.1784; 0.9316 0.3423 0.4253; 0.8154 0.3455 0.6708; 0.9248 0.3519 0.9229; 0.8803 0.6066 0.1238; 0.8684 0.6066 0.3720; 0.8836 0.6083 0.6233; 0.8627 0.6211 0.8743; 0.8193 0.8390 0.1782; 0.9372 0.8406 0.4268; 0.8144 0.8442 0.6778; 0.9315 0.8628 0.9315"}}, "notes_on_the_results": {"doubts": ["The cell that is listed as tetragonal is so only on average. It has distorted with the cell's own period, and only 69% of the Hf and Zr that could have eight bonds keep them. An undistorted tetragonal phase would lie higher."]}, "run_times": ["one phase's search with PET-MAD, and its r²SCAN+rVV10 relaxations in our DFT code, 5 runs (96 atoms): 207 to 347 s each on 4 vCPUs (AMD EPYC).", "one phase's search with PET-MAD, and its r²SCAN+rVV10 relaxations in our DFT code, 5 runs (96 atoms): 261 to 378 s each on 8 vCPUs (AMD EPYC).", "r²SCAN+rVV10 single points in our DFT code with a vacancy on each distinct site, and relaxations with steps from PET-MAD, 4 runs (95 atoms): 2,305 to 2,674 s each on 8 vCPUs (AMD EPYC).", "tighter r²SCAN+rVV10 relaxations of the phases in our DFT code, 4 runs (95 atoms): 57 to 155 s each on 8 vCPUs (AMD EPYC, Intel Xeon).", "r²SCAN+rVV10 single points in our DFT code, with a search for lower electronic states and Bader charges (95 atoms): 1,068 s on 8 vCPUs (AMD EPYC).", "the phases, bands and saddle relaxed again in r²SCAN, in our DFT code, with steps from PET-MAD (95 atoms): 2,200 s on 8 vCPUs (Intel Xeon).", "tighter r²SCAN relaxations of the phases in our DFT code (95 atoms): 195 s on 8 vCPUs (AMD EPYC).", "r²SCAN single points in our DFT code, with a search for lower electronic states (95 atoms): 810 s on 8 vCPUs (Intel Xeon).", "the phases, bands and saddle relaxed again in PBEsol, in our DFT code, with steps from PET-MAD (95 atoms): 1,376 s on 8 vCPUs (AMD EPYC).", "tighter PBEsol relaxations of the phases in our DFT code (95 atoms): 266 s on 8 vCPUs (Intel Xeon).", "PBEsol single points in our DFT code, with a search for lower electronic states (95 atoms): 217 s on 8 vCPUs (Intel Xeon).", "the phases, bands and saddle relaxed again in LDA, in our DFT code, with steps from PET-MAD (95 atoms): 2,237 s on 8 vCPUs (AMD EPYC).", "tighter LDA relaxations of the phases in our DFT code (95 atoms): 211 s on 8 vCPUs (Intel Xeon).", "LDA single points in our DFT code, with a search for lower electronic states (95 atoms): 178 s on 8 vCPUs (Intel Xeon).", "HSE06 single points in our DFT code, with a search for lower electronic states, 2 runs (95 atoms): 65 to 90 s each on one H100.", "r²SCAN+rVV10 single points in our DFT code, with a search for lower electronic states (95 atoms): 97 s on 16 vCPUs (AMD EPYC)."]}